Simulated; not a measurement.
{"step": "Ru(C2H5)Cp(CO)2* → Ru(C2H5)Cp(CO)* + CO*", "covered_by": "NH*, 6 in the cell, or 3.8 a nm²", "abbreviations": {"Cp": "cyclopentadienyl, C5H5"}, "face": "Ru(0001)", "about": "Part of a network of reactions for the thermal atomic layer deposition of Ru on itself. The slab was cut from the crystal at rev-vdW-DF2's lattice (a = 2.711, c = 4.276 Å), and is 6.4 Å thick, with its lowest 50% of atoms held. In rev-vdW-DF2's tests of this slab with Cl, CO and an adatom, a finer k-mesh than the energies' moved an energy of adsorption by up to 0.01 eV (0.5%), a wider cell (where the site was the same) by 0.01 eV (0.6%), and more held layers by 0.07 eV (3.3%), where the percentages are of those energies' mean size.", "method": "Plane-wave PAW DFT in our DFT code. rev-vdW-DF2 made the structures and vibrations, from starts that learned potentials proposed, and r²SCAN+rVV10, optB88-vdW and RPBE are single points on those structures. optB88-vdW is close kin to rev-vdW-DF2, so their agreement shows little. RPBE has no dispersion, so it binds large fragments too weakly, to the slab and to each other. A star marks what is adsorbed. Energies are electronic, with no zero-point energy unless they say so. PET-MAD ran with D3 dispersion. The slab is Ru100, with its lowest 50 atoms held, in a cell of 1.59 nm² by 25 Å, with a dipole correction. Its k-mesh is 2×2 shifted for structures and 3×3 shifted for energies, which are extrapolated from a Gaussian smearing of 0.2 eV. Each energy had a search for lower electronic states. rev-vdW-DF2's also tested for a magnet, and the other methods have spin only where it found one. In a bond or a structure the slab's atoms are marked (s) and the layer's (l), and z is from the slab's highest atom under the layer alone. Atoms count as bonded within 1.22 times the sum of their covalent radii plus 0.1 Å, and hollows of different stacking aren't told apart. Wavenumbers are with the slab held still, so by the reduced mass the stretch of a bond to one of its atoms is too low, by up to about half where that atom is much the lighter. The layer is held still too, so the stretch of a heavy atom's bond to one of its light atoms can be several times too low. The layer's copies are spectators, and whatever the equation names is added to them. Every structure has that same count, which stay whole on the slab but are arranged anew, and its energy is taken against the layer alone, as its own search arranged it, which needn't be the lowest way. What is added can squeeze the spectators into the rest of a small cell, which can cost more than on a wide face at this coverage. Only a metal atom that is added, bare or in a complex, may bond to spectators, and not if one of its ligands is their like. Any other bond to one counts as another species, and so as another step. Whether such a layer would form, or last at a process's temperature, isn't tested here. Each reactant and product is at its lowest found, in a cell of its own with the whole layer. But Ru(C2H5)Cp(CO)2* was sought by landing the free molecule, so a lower form may lie behind a barrier. A path may pass through such a form, and the values still count from the given one.", "the_layer_alone_in_rev-vdW-DF2": {"copies_by_their_bonds": {"N to 3 Ru": 6}}, "search": "The learned potential PET-MAD began 18 scans and 40 guesses with the bonds half made, tried tops in 64 further arrangements of the spectators, and refined the lowest. DFT tried 3 of its lowest paths, and a lower one may exist. Moves between sites, of the spectators too, are taken to be faster than the step.", "known_errors": ["Against 15 barriers of small molecules on Ru, Rh, Ir and NiAl, derived from measurements (three are those of functionals that match molecular beams, one of them RPBE), the mean absolute error was 0.41 eV (46% of the mean size) in rev-vdW-DF2, 0.50 (55%) in r²SCAN+rVV10, 0.35 (39%) in optB88-vdW and 0.16 (18%) in RPBE. On average rev-vdW-DF2 put the 7 from the gas 0.56 eV (77%) too low, the 5 splittings on the surface 0.29 eV (31%) too low and the 3 recombinations 0.28 eV (22%) too high. In rev-vdW-DF2, 29 differences between them of over 0.2 eV (0.87 on average) were 58% off, and 86% had the right sign. So rev-vdW-DF2 missed our pass mark (0.2 eV and 25%, with differences under 50% off and 85% right in sign). RPBE met it. Trends between faces are barely tested. No measured case had a halogen, a precursor or a large ligand, or was on Mo or a silicide.", "In all 26 whole reactions that were checked against tabulated enthalpies (of metal halides, carbonyls and RuO₄), all four methods put the way from the gaseous precursor to the film too far uphill, by a mean 1.6 to 1.9 eV a molecule (47% to 57% of the mean size). Their spread doesn't show this error, and how it's shared among the steps is unknown.", "That check is of clean faces. Among spectators only two values were checked, water's binding among O on Ru and CO's barrier to burning among O on Rh (with 0.44 of a layer, against the measured 0.5), and the mean absolute error was 0.18 eV (20% of the mean size) in rev-vdW-DF2, 0.33 (37%) in r²SCAN+rVV10, 0.18 (21%) in optB88-vdW and 0.27 (30%) in RPBE. These are too few for a pass.", "A lower arrangement may exist. A fragment that is no step's reactant has seldom had such a start.", "Of 161 random states and tops on covered faces, a search twice as long from another seed found one lower by over 0.1 eV for 29 (18%), by 1.12 eV at most, and only a higher one for 25. It found one for 1 of the 2 that had none.", "In 14 random cases with no spin in the narrower cells, VASP's r²SCAN+rVV10 gave the saddles' heights over their two ends within 0.008 eV of this program's on average (1.0% of their mean size), and 0.04 eV at worst."], "outcome": "The top is a saddle that was converged on DFT's forces, with a negative curvature along its mode. DFT relaxations from its two sides gave the structures before and after it. Those could stop at 0.05 eV/Å, so either may be a shelf and no true minimum.", "top_above_the_reactants_eV": {"covered": {"rev-vdW-DF2": 0.35, "r²SCAN+rVV10": 0.35, "optB88-vdW": 0.37, "RPBE": 0.32, "range": "0.05 eV, 14% of their mean size (0.02 eV without RPBE)"}, "clean": {"rev-vdW-DF2": 0.13, "r²SCAN+rVV10": 0.14, "optB88-vdW": 0.05, "RPBE": 0.06}}, "top_above_the_free_molecule_eV": {"covered": {"rev-vdW-DF2": -1.99, "r²SCAN+rVV10": -2.4, "optB88-vdW": -1.88, "RPBE": 0.61, "range": "3.01 eV, 175% of their mean size (0.52 eV without RPBE)", "signs": "differ, but only by RPBE's"}, "clean": {"rev-vdW-DF2": -2.68, "r²SCAN+rVV10": -3.17, "optB88-vdW": -2.59, "RPBE": -0.29}}, "rise_of_the_top_from_the_clean_face_eV": {"rev-vdW-DF2": 0.69, "r²SCAN+rVV10": 0.77, "optB88-vdW": 0.71, "RPBE": 0.9, "range": "0.21 eV, 27% of their mean size (0.08 eV without RPBE)", "signs": "agree"}, "entrance": "PET-MAD pressed the molecule through the layer onto the slab and lifted it off in several ways, and DFT relaxed only the highest point of the lowest one or two, with the height of its centre held and springs that keep its bonds from stretching far, which can raise it. A point whose layer then moved by over 0.8 Å is passed over, so the easiest way in may be lower. It lay 3.7 Å from the slab, and at -0.41 eV against the free molecule in rev-vdW-DF2. So no clear barrier over the gas was seen, but the potential may hide one further in.", "rates": {"about": "By transition-state theory, at kT/h over the highest in free energy of the top and the two sides, with no tunnelling, diffusion or count of equivalent paths. Where two fragments meet, a constant is per site, and is to be multiplied by both coverages. The adsorbate's atoms vibrate harmonically on a rigid slab, with imaginary modes and those under 50 cm⁻¹ raised to that, which understates the entropy of what is loosely bound. They leave out the layer's own vibrations and the entropy of its arrangements. The products apart have no energy here, so no rise to them is counted.", "°C": [200, 300, 400], "forward": {"rev-vdW-DF2_zero_point_change_to_the_top_eV": -0.04, "rev-vdW-DF2_prefactor_over_the_top_at_300_°C_per_s": "8.2e+12", "log10_rate_constant_per_s": {"rev-vdW-DF2": [9.6, 10.2, 10.7], "r²SCAN+rVV10": [9.5, 10.2, 10.6], "optB88-vdW": [9.4, 10.0, 10.5], "RPBE": [9.9, 10.5, 10.9], "range": [0.5, 0.5, 0.4], "range_without_RPBE": [0.2, 0.2, 0.2]}}, "from_the_gas": {"about": "Of an ideal gas that is trapped at every collision, and then either leaves or takes this step, on 15 sites a nm². It assumes a free way to where the path begins, which may be a ready hole in the layer, so the real chance may be orders of magnitude lower.", "collisions_per_site_and_s_at_10_Pa": [5100.0, 4600.0, 4300.0], "log10_chance_per_collision_if_the_way_in_is_free": {"rev-vdW-DF2": [0.0, 0.0, 0.0], "r²SCAN+rVV10": [0.0, 0.0, 0.0], "optB88-vdW": [0.0, 0.0, 0.0], "RPBE": [-13.1, -12.0, -11.1], "range": [13.1, 12.0, 11.1], "range_without_RPBE": [0.0, 0.0, 0.0]}}}, "in_rev-vdW-DF2": {"apart": {"Ru(C2H5)Cp(CO)2*": "Ru to 2 Ru; C to 3 Ru; O to 1 Ru (×2); C to 2 Ru"}, "along_the_path": {"before": {"eV_against_the_top_on_the_structures_mesh": -0.16, "parting_Ru1–C19_Å": 2.12, "bonded": "Ru to 2 Ru; C to 3 Ru; O to 1 Ru (×2); C to 2 Ru"}, "top": {"eV_against_the_top_on_the_structures_mesh": 0.0, "parting_Ru1–C19_Å": 2.63, "bonded": "Ru to 3 Ru; C to 3 Ru; C to 2 Ru; O to 1 Ru"}, "after": {"eV_against_the_top_on_the_structures_mesh": -0.1, "parting_Ru1–C19_Å": 3.1, "bonded": "Ru to 3 Ru; C to 3 Ru (×2); O to 1 Ru"}}, "at_the_top": {"bonds_to_the_slab_Å": {"Ru1–Ru(s)": [2.75, 2.79, 2.92], "C19–Ru(s)": [2.04, 2.08, 2.21], "C21–Ru(s)": [2.13, 2.3], "O22–Ru(s)": [2.2]}, "own_bonds_Å": {"Ru1–C2": 2.23, "C2–C5": 1.52, "Ru1–C9": 2.3, "Ru1–C11": 2.25, "C9–C11": 1.43, "Ru1–C13": 2.24, "C11–C13": 1.44, "Ru1–C15": 2.25, "C13–C15": 1.42, "Ru1–C17": 2.32, "C9–C17": 1.43, "C15–C17": 1.43, "C19–O20": 1.24, "Ru1–C21": 1.94, "C21–O22": 1.24}, "bader_charge_e": -0.94, "bader_charges_e": {"Ru1": 0.61, "C2": -0.14, "C5": 0.03, "C9": -0.1, "C11": -0.1, "C13": -0.08, "C15": -0.08, "C17": -0.1, "C19": 0.43, "O20": -1.09, "C21": 0.47, "O22": -1.1}, "work_function_eV": {"the_layer_alone": 4.18, "with_it": 3.85}, "wavenumbers_cm-1": "72i 54 70 83 89 111 122 145 156 160 198 204 219 248 266 290 296 311 325 347 373 389 417 437 528 562 565 658 774 802 812 815 829 878 893 911 943 988 1001 1004 1047 1048 1107 1136 1201 1245 1335 1348 1350 1398 1403 1411 1423 1430 1450 1468 2895 2898 2944 2971 2988 3122 3134 3143 3152 3163", "to_the_nearest_spectators_Å": ["H10–H(l) 2.42", "O22–N(l) 3.28", "O22–N(l) 3.44"], "structure_Å": "Ru1 0.00 0.00 2.28; C2 2.08 -0.15 3.04; H3 2.76 0.18 2.24; H4 2.12 0.61 3.83; C5 2.53 -1.51 3.55; H6 2.67 -2.22 2.71; H7 1.82 -1.98 4.25; H8 3.50 -1.42 4.06; C9 -1.52 1.44 3.22; H10 -1.80 2.37 2.73; C11 -0.41 1.26 4.09; H12 0.30 2.04 4.38; C13 -0.36 -0.12 4.48; H14 0.36 -0.58 5.14; C15 -1.44 -0.79 3.83; H16 -1.65 -1.85 3.88; C17 -2.17 0.18 3.07; H18 -3.06 -0.02 2.48; C19 1.22 2.10 1.29; O20 1.30 2.99 2.14; C21 0.21 -1.81 1.61; O22 0.07 -2.97 2.03; Ru(s) -0.16 1.44 -0.06; Ru(s) 1.24 -0.93 -0.04; Ru(s) -1.48 -0.87 -0.08; Ru(s) 2.64 1.42 -0.08; Ru(s) 1.25 3.81 -0.12; Ru(s) -0.13 -3.27 -0.14; H(l) -4.15 2.28 2.20; N(l) 2.59 -4.83 1.10; N(l) -2.72 -4.78 1.14"}}, "notes": ["In RPBE the reactant lies above the free molecule at this structure, so barriers and rates from that state mean little there."], "run_times": ["a search for a fragment's layers with the learned potential PET-MAD (162 atoms): 2,599 s on 16 vCPUs (AMD EPYC).", "anneals by molecular dynamics, and relaxations with a learned potential, and not DFT (112 atoms): 93 s on one shared H100.", "relaxations with a learned potential, and not DFT (112 atoms): 1 s on one shared H100.", "rev-vdW-DF2 relaxation of a slab in our DFT code, 4 runs (112 atoms): 84 to 139 s each on 16 vCPUs (AMD EPYC).", "rev-vdW-DF2 single point on a slab in our DFT code, with a search for lower electronic states, 4 runs (112 to 134 atoms): 97 to 1,317 s each on 16 vCPUs (AMD EPYC, Intel Xeon).", "a search for a fragment's poses with the learned potential PET-MAD (122 atoms): 853 s on 16 vCPUs (AMD EPYC).", "a search for a step's saddles with the learned potential PET-MAD, 2 runs (122 to 134 atoms): 1,412 to 2,032 s each on 16 vCPUs (AMD EPYC).", "a search for a fragment's poses among spectators with the learned potential PET-MAD (134 atoms): 1,417 s on 16 vCPUs (AMD EPYC).", "rev-vdW-DF2 search for a saddle and its ends in our DFT code, with the learned potential PET-MAD choosing the steps (134 atoms): 1,669 s on 16 vCPUs (AMD EPYC).", "r²SCAN+rVV10 single point on a slab in our DFT code, with a search for lower electronic states, 2 runs (112 to 134 atoms): 444 to 1,188 s each on 16 vCPUs (AMD EPYC, Intel Xeon).", "optB88-vdW single point on a slab in our DFT code, with a search for lower electronic states, 2 runs (112 to 134 atoms): 123 to 148 s each on 16 vCPUs (AMD EPYC).", "RPBE single point on a slab in our DFT code, with a search for lower electronic states, 2 runs (112 to 134 atoms): 107 to 122 s each on 16 vCPUs (AMD EPYC).", "rev-vdW-DF2 force constants of an adsorbate by finite differences in our DFT code, 4 runs (134 atoms): 1,316 to 5,922 s each on 16 vCPUs (AMD EPYC, Intel Xeon)."]}